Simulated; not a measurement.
{"formula": "Y(BH4)3", "space_group": "Fm-3c", "property": "electric field gradients and quadrupole couplings", "method": {"name": "r²SCAN", "program": "dft", "known_error": "In our tests on 74 crystals, 83 quadrupole couplings of various elements lay typically 10% from the measured ones, and within 25% four times in five, though small ones can be far off."}, "notes": ["The gradients are for atoms at rest. Vzz is the tensor's principal value of largest size. A coupling is the size of eQVzz/h, for the isotope's tabulated quadrupole moment Q (Stone, IAEA, INDC(NDS)-0833, 2021).", "Our tests had no ²H.", "The remaining notes are on the crystal's structure and ground state.", "The gap in r²SCAN is typically 20 to 30% too narrow, by our tests."], "structure": {"cell": {"a": 10.993}, "sites": [["Y", "8b", 0, 0, 0], ["B", "24c", 0.25, 0, 0], ["H", "96i", 0, 0.0927, 0.1886]], "relaxed_in": "r²SCAN", "starting_structure": "a calculated one from the Open Quantum Materials Database"}, "values": {"sites": {"Y": {"Vzz_1e21_V_per_m2": 0.0}, "B": {"Vzz_1e21_V_per_m2": -0.043, "asymmetry": 0.0, "Vzz_axis": "along ⟨100⟩", "isotope": "11B", "quadrupole_coupling_size_MHz": 0.042, "highest_NQR_line_MHz": 0.021}, "H": {"Vzz_1e21_V_per_m2": 1.73, "asymmetry": 0.21, "isotope": "2H", "quadrupole_coupling_size_MHz": 0.119, "highest_NQR_line_MHz": 0.096}}}, "ground_state": {"method": "r²SCAN", "program": "dft", "energy_above_hull_meV_per_atom": 0, "magnetic_order": "none"}, "notes_on_the_results": {"notes": ["Among the atoms of B, Vzz lies along 3 different directions.", "By Löwdin's projections, B's p orbital along the axis of Vzz holds 0.95 electrons, and the two across it 0.88 each on average. These counts move charge from anions to cations, so they compare only between sites with like neighbours, and to about 0.03 electron. In our tests an imbalance of under 0.2 electron followed the gradient poorly."]}, "run_times": {"this_property": ["r²SCAN single point with electric field gradients (32 atoms, 5×5×5 k-mesh): 4 s on 4 vCPUs (AMD EPYC).", "r²SCAN single point (32 atoms, 5×5×5 k-mesh): 7 s on 4 vCPUs (AMD EPYC).", "Together these used 44 vCPU-seconds."]}}